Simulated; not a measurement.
{"formula": "GeS", "space_group": "Pnma", "property": "point defect", "of": {"defect": "Li on Ge's site"}, "method": {"name": "HSE06 supercell at one k-point, with the atoms held where r²SCAN+rVV10 left them after a search in PBEsol, and corrected for its size", "program": "VASP 6.6.1, with our DFT code for the band gap and the permittivities, and pydefect 0.10.1 for the correction", "known_error": "Only two deep acceptors' levels were checked, which were 0.06 and 0.13 eV deeper than measured."}, "notes": ["Charges from +1 to −1 were calculated, in a supercell of 48 atoms whose images lie 9.6 Å apart. There, at one mean-value k-point, away from Γ, VASP relaxed seven defect structures with PBEsol, and then, with r²SCAN+rVV10, the best at each charge that the defect held. A relaxation stops, often at its first step in the second functional, once it is predicted to gain under 4 meV more in the first or 8 meV in the second, and that gain is counted. One that runs out of steps may have up to 50 meV left. The size correction (after Kumagai and Oba) uses a static permittivity of 16 to 20 by axis.", "Only the nearest neighbours are listed, so longer bonds may be left out.", "A shallow level's depth isn't the hybrid's own, since the model takes its mass and permittivity from the study in r²SCAN.", "The remaining notes are on the crystal's structure and ground state.", "The gap in r²SCAN+rVV10 is typically 20 to 30% too narrow, by our tests."], "caution": "Some of these results are doubtful; see the notes after them.", "structure": {"cell": {"a": 10.573, "b": 3.605, "c": 4.424}, "sites": [["Ge", "4c", 0.1244, 0.25, 0.1302], ["S", "4c", 0.3476, 0.25, 0.9902]], "relaxed_in": "r²SCAN+rVV10", "starting_structure": "a measured one from the Crystallography Open Database"}, "values": {"host_band_gap_eV": 1.69, "stable_charges": [0, -1], "transition_levels": [{"charges": "0/-1", "above_valence_band_eV": 0.05, "below_conduction_band_eV": 1.64, "kind": "shallow acceptor"}]}, "ground_state": {"method": "r²SCAN+rVV10", "program": "our DFT code", "energy_above_hull_meV_per_atom": 20, "magnetic_order": "none"}, "notes_on_the_results": {"notes": ["VASP then ran HSE06 on two of the defect's structures and on the perfect cell, with the atoms held. Those are the states that were stable in r²SCAN or might become so, and the hybrid hasn't tested any other charge. The valence-band top is the perfect cell's highest level, moved by r²SCAN's step from its k-point to the true top, and the gap of 1.7 eV is HSE06's by our DFT code.", "As the Fermi level rises through the gap, the defect's charge goes from 0 to −1. (0/−1) is shallow: no deeper state of its hole was found, and a hydrogen-like model with a calculated band mass of 1.1 free-electron masses binds it by roughly 0.046 eV. No positive state was found to be stable in the gap.", "Counting from the valence-band top, the study from r²SCAN+rVV10's energies, in the same gap, has (0/−1) shallow, about 0.046 eV from the valence-band top by a hydrogen-like model.", "At a charge of −1, it has 3 S at 2.40 Å, where Ge had 3 S at 2.43 Å.", "In HSE06 some of the charge is in a band at a charge of 0, so that state is left out.", "These further numbers aren't settled. A state at a charge of 0 isn't counted, since some of the charge is in a band. If it is counted, then by HSE06's own states, at 0 and −1, (0/−1) lies 0.11 eV above the valence-band top. The energy of so spread a hole depends on the cell. At its one k-point, the perfect crystal's highest filled level lies 0.23 eV below the valence-band top, and the hole gains up to 0.13 eV by exchange with itself."]}, "run_times": {"this_property": ["Our DFT code, r²SCAN single point, 2 runs (8 atoms): 4 s (60 k-points) and 7 s (240 k-points) on 4 vCPUs (AMD EPYC).", "Our DFT code, r²SCAN single point with band energies, 3 runs (8 atoms): from 4 s (60 k-points, bands at 14 k-points) to 10 s (60 k-points, bands at 100 k-points) on 4 vCPUs (AMD EPYC), summing to 21 s.", "Our DFT code, HSE06 single point with band energies (8 atoms, 96 k-points, bands at 3 k-points): 56 s on 16 vCPUs (AMD EPYC).", "Our DFT code, r²SCAN DFPT Γ-point phonons, permittivity and Born charges with their ground state (8 atoms, 120 k-points, 576-point k-mesh for the density and further k-points of its own for the field's response): 55 s on 16 vCPUs (AMD EPYC).", "pydefect, finite-size charge corrections, 7 runs: 2 to 3 s each on 4 vCPUs, summing to 15 s.", "Its runs, timed or not, include those on the perfect crystal, and the semilocal search for the defect's structures."]}}